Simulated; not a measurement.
{"formula": "C16H13NO5S2Se", "space_group": "P2_1", "property": "Bader charges", "method": {"name": "r²SCAN+rVV10, with Bader's analysis of the density", "program": "our DFT code", "known_error": "In our tests on over 100 crystals, our DFT code's and VASP's mean charges of an element differed by 0.01 e in the median, and by about 0.3 e at most, in perchlorates, where our DFT code's match a calculation with all the electrons."}, "notes": ["Sites are numbered by element in the order of the structure's list, and are given only where an element's atoms differ by 0.05 e or more.", "A Bader charge is not an oxidation state: in a salt it's usually smaller, and in an alloy it also counts how the atoms share the space.", "Our own script averages the atoms' charges, and gives any maximum of the density on a bond between two like atoms of a non-metal or metalloid to those atoms.", "The remaining notes are on the crystal's structure and ground state.", "In a crystal of molecules, the gap in r²SCAN+rVV10 was typically 35 to 45% narrower than by G₀W₀ in our tests."], "values": {"mean_charges_e": {"C": 0.07, "H": 0.13, "O": -1.35, "N": -1.32, "Se": 0.73, "S": 2.26}, "charges_of_unlike_sites_e": {"C1": 0.0, "C2": -0.03, "C3": 0.0, "C4": 0.43, "C5": -0.04, "C6": -0.25, "C7": -0.2, "C8": 0.35, "C9": -0.04, "C10": 0.51, "C11": -0.03, "C12": 0.38, "C13": -0.03, "C14": 0.04, "C15": 0.01, "C16": -0.01, "H1": 0.04, "H2": 0.14, "H3": 0.15, "H4": 0.08, "H5": 0.67, "H6": 0.11, "H7": 0.12, "H8": 0.07, "H9": 0.06, "H10": 0.08, "H11": 0.07, "H12": 0.07, "H13": 0.1, "O1": -1.34, "O2": -1.42, "O3": -1.42, "O4": -1.17, "O5": -1.41, "S1": 4.03, "S2": 0.49}, "mean_basin_volumes_Å3": {"C": 10.4, "H": 5.7, "O": 16.5, "N": 10.6, "Se": 23.6, "S": 13.5}}, "structure": {"cell": {"a": 4.518, "b": 18.282, "c": 9.379, "beta": 94.14}, "sites": [["C", "2a", 0.0143, 0, 0.4852], ["C", "2a", 0.0885, 0.891, 0.345], ["C", "2a", 0.1276, 0.4123, 0.7592], ["C", "2a", 0.1348, 0.2599, 0.4125], ["C", "2a", 0.1593, 0.9344, 0.465], ["C", "2a", 0.1823, 0.0427, 0.9785], ["C", "2a", 0.2023, 0.5218, 0.6192], ["C", "2a", 0.2714, 0.4787, 0.7411], ["C", "2a", 0.3024, 0.3797, 0.2546], ["C", "2a", 0.3714, 0.3087, 0.2145], ["C", "2a", 0.3895, 0.4385, 0.1733], ["C", "2a", 0.3787, 0.9924, 0.0316], ["C", "2a", 0.393, 0.8557, 0.9887], ["C", "2a", 0.4208, 0.0778, 0.2172], ["C", "2a", 0.4645, 0.9274, 0.9509], ["C", "2a", 0.4717, 0.797, 0.9067], ["H", "2a", 0.0812, 0.7845, 0.6179], ["H", "2a", 0.0666, 0.0343, 0.5776], ["H", "2a", 0.0629, 0.0411, 0.875], ["H", "2a", 0.1053, 0.2063, 0.4598], ["H", "2a", 0.2343, 0.2292, 0.7657], ["H", "2a", 0.1812, 0.3779, 0.8509], ["H", "2a", 0.2033, 0.8396, 0.3325], ["H", "2a", 0.1822, 0.3901, 0.348], ["H", "2a", 0.2608, 0.2942, 0.4903], ["H", "2a", 0.2758, 0.8452, 0.0832], ["H", "2a", 0.3295, 0.9166, 0.5447], ["H", "2a", 0.3436, 0.4939, 0.2068], ["H", "2a", 0.4158, 0.7418, 0.9378], ["O", "2a", 0.044, 0.2381, 0.8129], ["O", "2a", 0.0906, 0.6341, 0.3416], ["O", "2a", 0.3001, 0.6471, 0.1102], ["O", "2a", 0.2971, 0.2485, 0.2887], ["O", "2a", 0.4514, 0.7303, 0.3025], ["N", "2a", 0.4907, 0.5123, 0.8328], ["Se", "2a", 0.1399, 0.1237, 0.0948], ["S", "2a", 0.2129, 0.6833, 0.2392], ["S", "2a", 0.4075, 0.6027, 0.622]], "relaxed_in": "r²SCAN+rVV10", "starting_structure": "a measured one from the Crystallography Open Database"}, "ground_state": {"method": "r²SCAN+rVV10", "program": "our DFT code", "energy_above_hull_meV_per_atom": 249, "magnetic_order": "none"}, "run_times": {"this_property": ["Our DFT code, r²SCAN+rVV10 single point with Bader charges (76 atoms, 48 k-points): 2.6 min on 16 vCPUs (Intel Xeon)."]}}